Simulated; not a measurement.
{"formula": "InGaAs2", "space_group": "I-42d", "property": "point defect", "of": {"defect": "Mg on In's site"}, "method": {"name": "r²SCAN+rVV10 supercell at one k-point, searched from several starting structures in PBEsol, corrected for its size, and set against HSE06's band edges", "program": "VASP 6.6.1, with our DFT code for the band edges and the permittivity, and pydefect 0.10.1 for the correction", "known_error": "Twenty-four acceptors' levels were 0.26 eV from measured ones on average, and mostly too deep; formation energies were 0.5 eV off for Schottky and Frenkel pairs, nearly all in halides, and a like calculation of neutral oxygen vacancies was 0.8 eV off."}, "notes": ["Only the nearest neighbours are listed, so longer bonds may be left out."], "caution": "Some of these results are doubtful; see the notes after them.", "structure": {"cell": {"a": 5.875, "c": 11.654}, "sites": [["In", "4a", 0, 0, 0], ["Ga", "4b", 0, 0, 0.5], ["As", "8d", 0.2757, 0.25, 0.125]], "relaxed_in": "r²SCAN+rVV10", "starting_structure": "a calculated one from the Alexandria database"}, "values": {"host_band_gap_eV": 0.86, "stable_charges": [0, -1], "transition_levels": [{"charges": "0/-1", "above_valence_band_eV": 0.02, "below_conduction_band_eV": 0.84, "kind": "shallow acceptor"}], "formation_energy_with_fermi_level_at_valence_band_top_eV": {"0": 0.8, "-1": 0.83}, "formation_energy_with_fermi_level_in_mid_gap_eV": 0.4, "growth_for_these_energies": {"favours_the_defect": "most", "chemical_potentials_from_elements_at_0_K_eV": {"Mg": -1.26, "In": -0.66}, "in_equilibrium_with": ["the phases into which the crystal would decompose, in its place", "solid GaAs from the Materials Project", "solid Mg₃As₂ from the Materials Project", "solid MgAs₄ from the Materials Project"]}}, "ground_state": {"method": "r²SCAN+rVV10", "program": "our DFT code", "energy_above_hull_meV_per_atom": 8, "magnetic_order": "none"}, "notes_on_the_results": {"notes": ["Charges from +1 to −1 were calculated, in a supercell of 48 atoms whose images lie 11.0 Å apart. There, at one mean-value k-point, away from Γ, VASP relaxed six defect structures with PBEsol, and then, with r²SCAN+rVV10, the best at each charge that the defect held. A relaxation stops, often at its first step in the second functional, once it is predicted to gain under 4 meV more in the first or 8 meV in the second, and that gain is counted. One that runs out of steps may have up to 50 meV left. The size correction (after Kumagai and Oba) uses a static permittivity of 13.8 to 13.9 by axis, from our DFT code's perturbation theory with r²SCAN. That functional gives this crystal a direct gap of only 0.53 eV, so the permittivity is a rough one, from a coarse k-mesh that avoids the points of high symmetry.", "Aligned by the mean electrostatic potential, HSE06's valence-band top lies 0.15 eV below r²SCAN+rVV10's, and its conduction-band bottom 0.21 eV above r²SCAN+rVV10's, whose gap is 0.50 eV with the supercell's settings. Unless it is said below, a deep level stays put while those edges move, so its depth changes by that edge's shift.", "The level (0/−1) is shallow: no deeper state of its hole was found by a search that began in PBEsol, and a hydrogen-like model with a calculated band mass of 0.32 free-electron masses binds it by roughly 0.023 eV.", "At a charge of −1, it has 4 As at 2.57 Å, where In had 4 As at 2.63 Å.", "These energies put the crystal 8 meV per atom above its competing phases of other formulas, which is within the functional's error, so it is taken as level with them, which narrows the chemical potentials' range or fixes them.", "With the Fermi level less than 0.03 eV below the conduction-band bottom its energy is below zero, so it would form until it had pushed the Fermi level back.", "The remaining notes are on the crystal's structure and ground state.", "Only estimates put some other structures of this formula higher, so one may still be lower. They rest partly on a stored DFT result in our DFT code's r²SCAN, shifted by a fit to the scale of our DFT code's r²SCAN+rVV10, and partly on a structure that a learned potential relaxed, and DFT didn't.", "At its size, the gap in r²SCAN+rVV10 is typically 20 to 40% too narrow, by our tests, and can be under half the real one."]}, "run_times": {"this_property": ["Our DFT code, r²SCAN single point, 2 runs (8 atoms): 7 s (75 k-points) and 13 s (200 k-points) on 4 vCPUs (AMD EPYC).", "Our DFT code, r²SCAN single point with band energies, 3 runs (8 atoms): from 10 s (5×5×5 k-mesh, bands at 4 k-points) to 21 s (147 k-points, bands at 70 k-points) on 4 vCPUs (AMD EPYC), summing to 42 s.", "Our DFT code, HSE06 single point (8 atoms, 75 k-points): 31 s on 16 vCPUs (AMD EPYC).", "Our DFT code, r²SCAN DFPT permittivity and Born charges with their ground state (8 atoms, 75 k-points): 9.6 min on 4 vCPUs (AMD EPYC).", "Our DFT code, r²SCAN DFPT Γ-point phonons with their ground state (8 atoms, 75 k-points): 8.4 min on 16 vCPUs (AMD EPYC).", "pydefect, finite-size charge corrections, 5 runs: 2 to 3 s each on 4 vCPUs (AMD EPYC), summing to 11 s.", "Its runs, timed or not, include those on the perfect crystal, and any on an element, but not those behind its hull of competing phases."]}}